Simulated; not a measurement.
{"formula": "Ti2V3Mo4", "space_group": "P-3m1", "property": "orbital make-up of the electronic states", "method": {"name": "r²SCAN, with Löwdin's projections of the states", "program": "our DFT code", "known_error": "In our tests on 61 crystals, our DFT code and VASP agreed within 0.05 eV on a centre and 1 point on a share nine times in ten, but another choice of orbitals often changes a share by 10 to 60% of itself, and typically moves a centre by 0.1 eV, or by 0.3 for an early metal's d and 0.7 for a metal's p."}, "notes": ["Our DFT code projects the states on free atoms' orbitals, made orthogonal by Löwdin's method, and our own script averages over energy, so counts and shares are approximate.", "A shell's centre is the mean energy of the middle 80% of its filled states, over all its element's atoms, and its marks are the means around their 10% and 90% points. Its count includes its share of the bonds, so a formally empty shell has one too.", "Energies are from the Fermi level, and states are counted down to −17 eV. A shell may have gaps between its marks, so its centre is a mean and needn't be a level. Weight in a distant band can pull a mark far out, and the centre too.", "Densities of states are of both spins, and are converged to about 5%, except beside narrow peaks and in dips. Those at the Fermi level are averaged over about 0.1 eV, so beside a steep edge they take in its tail.", "The rest of the states lies in shells that aren't named, such as most elements' outer s, or in no orbital, as between the atoms. Most metals' empty p shells aren't projected on, so their neighbours' counts and shares take in part of that weight."], "caution": "The crystal's structure or ground state is in some doubt; see the notes after the results.", "values": {"filled_shells": {"Ti 3d": {"electrons_per_atom": 2.9, "centre_eV": -1.58, "lower_mark_eV": -3.4, "upper_mark_eV": -0.2}, "V 3d": {"electrons_per_atom": 3.9, "centre_eV": -1.44, "lower_mark_eV": -3.2, "upper_mark_eV": -0.3}, "Mo 4d": {"electrons_per_atom": 5.4, "centre_eV": -2.02, "lower_mark_eV": -3.6, "upper_mark_eV": -0.5}}, "states_at_the_fermi_level_per_eV_per_atom": 1.04, "mean_states_per_eV_per_atom_in_ranges_from_the_fermi_level": {"−1.5 to 0 eV": 1.42, "−0.3 to 0 eV": 1.18, "0 to 0.3 eV": 0.99, "0 to 1.5 eV": 0.63}, "shares_at_the_fermi_level_percent": {"V 3d": 33, "Mo 4d": 29, "Ti 3d": 22, "the rest": 16}, "states_at_the_fermi_level_per_eV_per_atom_of_its_element": {"Ti 3d": 1.01, "V 3d": 1.03, "Mo 4d": 0.69}}, "structure": {"cell": {"a": 4.418, "c": 7.918}, "sites": [["Ti", "2d", "1/3", "2/3", 0.2224], ["V", "1a", 0, 0, 0], ["V", "2d", "1/3", "2/3", 0.5696], ["Mo", "2c", 0, 0, 0.3397], ["Mo", "2d", "1/3", "2/3", 0.888]], "relaxed_in": "r²SCAN", "starting_structure": "a calculated one from the Alexandria database"}, "ground_state": {"method": "r²SCAN", "program": "our DFT code", "energy_above_hull_meV_per_atom": 44, "magnetic_order": "antiferromagnetic", "kind_of_order_is_decided_in_this_method": false}, "notes_on_the_results": {"notes": ["Within 1.5 eV of the Fermi level the density of states, per eV and atom and averaged over about 0.1 eV, is highest (1.79) at −0.55 eV. It stays above half of that from −2.33 to +0.23 eV, which reaches beyond those 1.5 eV. Within 1.5 eV of the Fermi level it is lowest (0.33) at +1.05 eV.", "The remaining notes are on the crystal's structure and ground state.", "The magnetic order is undecided, since the lowest states are too close to rank with confidence. DFT often gives a metal weak moments that the real one lacks, so this one's may not be real."]}, "run_times": {"this_property": ["Our DFT code, r²SCAN single point with density of states, 3 runs (9 atoms, 2,601-point k-mesh for the density of states, spin-polarised): from 1.8 min (405 k-points) to 2.5 min (1,372 k-points) on 16 vCPUs (AMD EPYC), summing to 6.0 min."]}}